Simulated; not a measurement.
{"material": "amorphous Al₀.₉Ti₀.₁O₁.₅₅ on monolayer WS₂", "family": "amorphous insulators on monolayer channels", "design": {"channel": "WS2", "host": "Al", "guest": "Ti", "share": 0.1, "nitrogen": 0}, "what": "one periodic stack of amorphous Al₀.₉Ti₀.₁O₁.₅₅ and monolayer WS₂, with two interfaces", "formula": "Al46Ti5W12H8O83S24", "method": "A stack is periodic, with one perfect trigonal prismatic sheet of 12 formula units between the two faces of a film of the insulator. The film was melted and quenched alone by the learned potential PET-MAD, with every mass set to 25 u, and four hydrogens on each face, which extra anions balance (two H₂O in an oxide). Restraints kept it within 21 Å, the anions apart, and each hydrogen on an anion near its face. That potential, with D3's dispersion, laid the sheet on the film and set the stack's height. Then r²SCAN+rVV10 relaxed its atoms for up to about eight steps at Γ, and r²SCAN at one other k-point lined up the sheet and the film's middle by the potentials at their atoms. The insulator's edges are medians over 6 cells of the glass alone, which PET-MAD quenched and r²SCAN relaxed. They are from PBE0 with 1/ε∞ of exact exchange, in one snapshot of PET-MAD's zero-point and 300 K vibrations. The sheet is cut from the 2H crystal, as r²SCAN+rVV10 relaxes that. Its edges are the free sheet's in HSE06, each moved as spin–orbit coupling moves r²SCAN's. The code is our DFT code, but for the crystal, the spin–orbit shifts and the glass's ε∞, which are VASP's.", "check_against_measurements": {"summary": "This method failed its check, against 20 barriers for holes by photoemission on MoS₂ and WS₂ of one or more layers. A change of insulator was 1.31 eV off (root mean square), where 0.5 was allowed and predicting no change gives 1.28. The values were 1.0 eV off, and the worst, one each of TiO₂ and ZnO, 2.5 eV. Three changes of channel on silica were 0.95 eV off, against 0.57. Six conduction edges by internal photoemission were from 0.4 eV too low to 1.4 eV too high. These figures are from before hydrogen was tethered to the anions in the melt. The channel's gap, which the barrier for electrons subtracts, is unchecked, as are the density, the permittivity and the bonds.", "properties": {}}, "caveats": ["The barriers rest on the dipoles of the film's faces, which the potential and the assumed amount of hydrogen set, and the standard errors leave that out. The potential feels no long-range field, and nothing keeps a film unpolarised. So a stack's barriers are for the film's middle, between faces whose own can differ by 2 eV. An insulator that is grown on a sheet may meet it quite differently, and its screening of the sheet's gap isn't included.", "A stack has a gap if r²SCAN gives it over 0.3 eV at its one k-point. The others are averaged in, and the mean is unsound if they are the majority.", "By our own rule, a cell is partly crystallised if its cations' strongest Bragg peak is over half a perfect crystal's. Glassy ones have 0.15 to 0.4 of it, and some lie between.", "The hybrid's gaps of these glasses can miss those of real films by about 2 eV either way. Silica's is 9.9 eV against a measured 8.9 (Afanas'ev and Stesmans, 2000).", "The quick quench leaves defects in some films, such as molecules of water, or silicon with under four anions."], "against_photoemission": "This very pair wasn't compared. In the check's Al₂O₃ on monolayer WS₂, the barrier for holes is 0.32 eV above one group's measured value. This design may miss by another amount.", "this_stack": {"electron_barrier_ev": 1.265, "hole_barrier_ev": 3.616, "r2scan_gap_at_one_k_point_ev": 2.073}, "mean_of_all_stacks": {"electron_barrier_ev": 1.7, "hole_barrier_ev": 3.183, "percent_with_a_gap": 100.0}, "partly_crystallised": false, "strongest_bragg_peak_of_the_cations": 0.231, "closest_pair_across_without_hydrogen": {"atoms": "S–O", "angstrom": 2.9}, "hydrogens_on_no_anion": 0, "oxygens_with_two_or_more_hydrogens": 0, "quench_ps": 14.4, "structure_from_learned_potential": {"lattice_angstrom": [[10.97, 0.0, 0.0], [-5.485, 9.5, 0.0], [0.0, 0.0, 26.023]], "sites_fractional": [["W", 0.1571, 0.6568, 0.0595], ["S", 0.8243, 0.3247, 0.9997], ["S", 0.8253, 0.3262, 0.12], ["W", 0.3247, 0.9921, 0.0599], ["S", 0.9912, 0.658, 0.9994], ["S", 0.9929, 0.6604, 0.1185], ["W", 0.1579, 0.1585, 0.0596], ["S", 0.8237, 0.8251, 0.9997], ["S", 0.8255, 0.8254, 0.1199], ["W", 0.3251, 0.4912, 0.0599], ["S", 0.9907, 0.158, 0.9997], ["S", 0.9916, 0.1589, 0.12], ["W", 0.4914, 0.8243, 0.0602], ["S", 0.1582, 0.4909, 0.9997], ["S", 0.1581, 0.4921, 0.1197], ["W", 0.4915, 0.3246, 0.0601], ["S", 0.1593, 0.9924, 0.9994], ["S", 0.1583, 0.9925, 0.1194], ["W", 0.6579, 0.6583, 0.06], ["S", 0.3255, 0.3249, 0.9997], ["S", 0.3245, 0.3247, 0.12], ["W", 0.8247, 0.992, 0.0601], ["S", 0.4914, 0.6585, 0.9999], ["S", 0.4911, 0.6583, 0.1201], ["W", 0.6581, 0.1583, 0.0601], ["S", 0.3238, 0.8238, 0.0013], ["S", 0.3226, 0.8232, 0.119], ["W", 0.8248, 0.4916, 0.0597], ["S", 0.4916, 0.1579, 1.0], ["S", 0.4911, 0.1578, 0.1201], ["W", 0.9917, 0.8262, 0.0592], ["S", 0.658, 0.4914, 1.0], ["S", 0.6591, 0.4922, 0.1201], ["W", 0.991, 0.3245, 0.0599], ["S", 0.6572, 0.9914, 0.0001], ["S", 0.6574, 0.9916, 0.1203], ["O", 0.7683, 0.2687, 0.8502], ["Al", 0.741, 0.7504, 0.7082], ["Al", 0.7894, 0.5361, 0.4243], ["O", 0.5803, 0.0126, 0.8126], ["Al", 0.6108, 0.0453, 0.415], ["Al", 0.7102, 0.8008, 0.6021], ["Al", 0.1028, 0.109, 0.4138], ["Al", 0.2775, 0.2744, 0.687], ["Al", 0.3534, 0.7833, 0.2742], ["Al", 0.301, 0.3913, 0.7782], ["O", 0.1444, 0.0426, 0.5422], ["O", 0.2955, 0.7668, 0.8098], ["O", 0.7556, 0.5021, 0.4918], ["O", 0.0338, 0.9151, 0.4094], ["O", 0.3989, 0.3161, 0.7453], ["O", 0.898, 0.5769, 0.2232], ["O", 0.8827, 0.8459, 0.583], ["O", 0.8741, 0.5858, 0.5958], ["Al", 0.4486, 0.5048, 0.5968], ["O", 0.595, 0.4129, 0.4103], ["O", 0.9048, 0.3452, 0.7005], ["O", 0.1782, 0.3389, 0.7267], ["O", 0.1097, 0.8709, 0.6316], ["O", 0.2386, 0.378, 0.2979], ["Al", 0.4058, 0.9367, 0.8384], ["O", 0.7504, 0.6722, 0.4026], ["O", 0.7221, 0.6572, 0.6434], ["O", 0.2829, 0.1996, 0.4153], ["O", 0.4388, 0.1789, 0.2572], ["Ti", 0.9308, 0.2307, 0.3841], ["O", 0.0132, 0.0907, 0.2508], ["O", 0.9591, 0.7652, 0.3118], ["O", 0.6991, 0.8278, 0.7676], ["Ti", 0.7221, 0.2468, 0.6873], ["Al", 0.7169, 0.97, 0.3133], ["Al", 0.4181, 0.5162, 0.301], ["Al", 0.5797, 0.3343, 0.2775], ["O", 0.8793, 0.9367, 0.4866], ["O", 0.4114, 0.5778, 0.783], ["O", 0.6236, 0.2408, 0.7466], ["O", 0.7901, 0.1042, 0.2671], ["O", 0.9694, 0.6265, 0.4096], ["Al", 0.3632, 0.8507, 0.4746], ["O", 0.9798, 0.2353, 0.5404], ["Al", 0.0984, 0.8069, 0.4436], ["Al", 0.8561, 0.287, 0.275], ["O", 0.5723, 0.4548, 0.5721], ["O", 0.3977, 0.9057, 0.903], ["O", 0.4759, 0.8228, 0.7269], ["Ti", 0.8309, 0.0589, 0.5098], ["Al", 0.0282, 0.7054, 0.2607], ["O", 0.366, 0.0977, 0.5853], ["O", 0.8344, 0.8982, 0.3212], ["Al", 0.3462, 0.5456, 0.4948], ["O", 0.6699, 0.4, 0.6781], ["Al", 0.1976, 0.0558, 0.6125], ["O", 0.5294, 0.85, 0.3168], ["O", 0.6515, 0.1837, 0.6208], ["Al", 0.6003, 0.6559, 0.7978], ["O", 0.3157, 0.8979, 0.3161], ["Al", 0.1099, 0.5624, 0.4135], ["O", 0.2051, 0.7268, 0.4437], ["O", 0.0085, 0.1911, 0.4472], ["Ti", 0.2955, 0.0044, 0.2706], ["Al", 0.5711, 0.4293, 0.5052], ["O", 0.3879, 0.9073, 0.2242], ["O", 0.3027, 0.4383, 0.5518], ["O", 0.1558, 0.2007, 0.6227], ["Al", 0.9193, 0.5757, 0.5301], ["O", 0.4759, 0.9695, 0.5277], ["O", 0.1241, 0.4367, 0.6352], ["Ti", 0.1287, 0.3267, 0.5883], ["O", 0.0002, 0.7545, 0.5045], ["O", 0.5299, 0.686, 0.5849], ["Al", 0.6179, 0.2075, 0.8145], ["O", 0.7325, 0.3358, 0.2857], ["Al", 0.4517, 0.2289, 0.4233], ["O", 0.4165, 0.1025, 0.8293], ["Al", 0.4173, 0.7358, 0.3682], ["O", 0.0417, 0.1567, 0.3579], ["Al", 0.5649, 0.5597, 0.4084], ["O", 0.6928, 0.8522, 0.6645], ["Al", 0.0062, 0.933, 0.2787], ["O", 0.699, 0.9327, 0.5594], ["O", 0.9244, 0.8219, 0.696], ["O", 0.6856, 0.0603, 0.7087], ["O", 0.0173, 0.3904, 0.2381], ["O", 0.5392, 0.4633, 0.2901], ["O", 0.6602, 0.5881, 0.7474], ["O", 0.4576, 0.2481, 0.4936], ["O", 0.9856, 0.3517, 0.3279], ["O", 0.9703, 0.5845, 0.8123], ["O", 0.1083, 0.8833, 0.2361], ["O", 0.1705, 0.5863, 0.7384], ["O", 0.4726, 0.896, 0.6183], ["O", 0.2788, 0.2978, 0.8333], ["O", 0.6164, 0.6593, 0.8627], ["Al", 0.0868, 0.4258, 0.7018], ["O", 0.1563, 0.6577, 0.2687], ["Al", 0.6977, 0.4934, 0.6223], ["O", 0.7249, 0.0942, 0.4691], ["Al", 0.1211, 0.6953, 0.7799], ["O", 0.7483, 0.0797, 0.3699], ["Al", 0.5065, 0.8304, 0.5578], ["Al", 0.3456, 0.6864, 0.7615], ["Al", 0.3158, 0.0868, 0.5182], ["O", 0.1513, 0.846, 0.7509], ["O", 0.9519, 0.383, 0.4236], ["O", 0.3579, 0.621, 0.2706], ["Al", 0.6364, 0.949, 0.7638], ["O", 0.1968, 0.4761, 0.457], ["Al", 0.5022, 0.058, 0.589], ["Al", 0.4003, 0.2495, 0.8178], ["Al", 0.1591, 0.5008, 0.2926], ["Al", 0.5721, 0.9095, 0.6716], ["O", 0.4703, 0.6013, 0.3659], ["O", 0.3985, 0.4246, 0.6541], ["Al", 0.9229, 0.7535, 0.6301], ["Al", 0.5969, 0.3971, 0.743], ["O", 0.2299, 0.0917, 0.6839], ["O", 0.0017, 0.4828, 0.5191], ["O", 0.2284, 0.6037, 0.3591], ["Al", 0.0246, 0.3586, 0.4838], ["Al", 0.98, 0.8953, 0.5263], ["O", 0.1791, 0.0639, 0.3066], ["Al", 0.1379, 0.1986, 0.3003], ["O", 0.4792, 0.8616, 0.4202], ["O", 0.5826, 0.3657, 0.814], ["O", 0.2699, 0.9557, 0.4718], ["O", 0.499, 0.5333, 0.4735], ["Al", 0.1124, 0.9143, 0.7006], ["O", 0.3912, 0.7187, 0.5095], ["O", 0.5282, 0.1369, 0.4029], ["Al", 0.8876, 0.8058, 0.3657], ["H", 0.8282, 0.5894, 0.2057], ["H", 0.9234, 0.0959, 0.2495], ["H", 0.0164, 0.4472, 0.2099], ["H", 0.4785, 0.9685, 0.2091], ["H", 0.8969, 0.6064, 0.8174], ["H", 0.6988, 0.7256, 0.881], ["H", 0.8316, 0.3688, 0.849], ["H", 0.3721, 0.8112, 0.9119]]}, "structure_after_r2scan": {"lattice_angstrom": [[10.97, 0.0, 0.0], [-5.485, 9.5, 0.0], [0.0, 0.0, 26.023]], "sites_fractional": [["W", 0.079, 0.5703, 0.0545], ["S", 0.7452, 0.2364, 0.9944], ["S", 0.7462, 0.2381, 0.1154], ["W", 0.2461, 0.9044, 0.055], ["S", 0.9124, 0.5702, 0.9939], ["S", 0.9129, 0.5699, 0.1142], ["W", 0.0795, 0.0709, 0.0551], ["S", 0.7458, 0.7378, 0.9949], ["S", 0.7472, 0.7372, 0.1154], ["W", 0.2466, 0.4042, 0.0551], ["S", 0.9123, 0.0702, 0.9948], ["S", 0.9133, 0.0713, 0.1156], ["W", 0.4127, 0.7373, 0.0555], ["S", 0.0794, 0.4032, 0.9945], ["S", 0.0791, 0.4041, 0.1146], ["W", 0.4127, 0.2382, 0.0555], ["S", 0.0802, 0.9048, 0.9944], ["S", 0.0789, 0.9036, 0.1151], ["W", 0.5793, 0.5707, 0.0552], ["S", 0.2464, 0.2377, 0.9948], ["S", 0.2457, 0.2375, 0.1158], ["W", 0.7464, 0.9045, 0.0556], ["S", 0.4129, 0.5711, 0.9948], ["S", 0.4128, 0.5707, 0.1157], ["W", 0.5791, 0.071, 0.0552], ["S", 0.2457, 0.7369, 0.9953], ["S", 0.2446, 0.7365, 0.1154], ["W", 0.7457, 0.4037, 0.0546], ["S", 0.4129, 0.0726, 0.9953], ["S", 0.4122, 0.0714, 0.1154], ["W", 0.9133, 0.7374, 0.0545], ["S", 0.5785, 0.4041, 0.9947], ["S", 0.5804, 0.4047, 0.1156], ["W", 0.912, 0.2367, 0.0549], ["S", 0.5801, 0.9043, 0.9953], ["S", 0.5793, 0.9043, 0.1158], ["O", 0.7969, 0.2865, 0.842], ["Al", 0.7587, 0.7697, 0.7097], ["Al", 0.8105, 0.5614, 0.4258], ["O", 0.5955, 0.0285, 0.815], ["Al", 0.6334, 0.0697, 0.4163], ["Al", 0.7291, 0.8221, 0.604], ["Al", 0.1258, 0.1359, 0.4153], ["Al", 0.2955, 0.2952, 0.6886], ["Al", 0.3676, 0.805, 0.2737], ["Al", 0.3172, 0.4093, 0.7805], ["O", 0.1634, 0.0659, 0.5433], ["O", 0.3125, 0.7859, 0.8109], ["O", 0.7768, 0.527, 0.4934], ["O", 0.0558, 0.9421, 0.4126], ["O", 0.4164, 0.3363, 0.7471], ["O", 0.8956, 0.6247, 0.2281], ["O", 0.9009, 0.8673, 0.5844], ["O", 0.8936, 0.6072, 0.5972], ["Al", 0.4679, 0.5264, 0.5985], ["O", 0.6174, 0.4389, 0.4118], ["O", 0.9209, 0.3628, 0.7038], ["O", 0.1946, 0.3565, 0.7287], ["O", 0.1279, 0.893, 0.6323], ["O", 0.2625, 0.4061, 0.301], ["Al", 0.4221, 0.9537, 0.8415], ["O", 0.7722, 0.698, 0.4045], ["O", 0.7404, 0.6776, 0.6447], ["O", 0.306, 0.2263, 0.4168], ["O", 0.4675, 0.2073, 0.2557], ["Ti", 0.9541, 0.2566, 0.3843], ["O", 0.039, 0.1173, 0.2529], ["O", 0.9921, 0.7986, 0.3167], ["O", 0.7168, 0.8465, 0.7694], ["Ti", 0.738, 0.2653, 0.6891], ["Al", 0.7387, 0.9937, 0.3147], ["Al", 0.4416, 0.5437, 0.3017], ["Al", 0.6087, 0.3667, 0.2744], ["O", 0.8958, 0.9587, 0.4887], ["O", 0.4281, 0.5962, 0.784], ["O", 0.6291, 0.2515, 0.7459], ["O", 0.8126, 0.1276, 0.2688], ["O", 0.9907, 0.651, 0.4121], ["Al", 0.3847, 0.8749, 0.4761], ["O", 0.0012, 0.2576, 0.5418], ["Al", 0.1203, 0.8313, 0.4456], ["Al", 0.8792, 0.3096, 0.2747], ["O", 0.5914, 0.4768, 0.5736], ["O", 0.4037, 0.9125, 0.9054], ["O", 0.4932, 0.8417, 0.7286], ["Ti", 0.849, 0.0811, 0.5125], ["Al", 0.0463, 0.7322, 0.2629], ["O", 0.3851, 0.1206, 0.5864], ["O", 0.8579, 0.9245, 0.3236], ["Al", 0.367, 0.5688, 0.4963], ["O", 0.6911, 0.4222, 0.6799], ["Al", 0.2164, 0.0781, 0.6136], ["O", 0.5523, 0.875, 0.3182], ["O", 0.6696, 0.2039, 0.6226], ["Al", 0.6174, 0.674, 0.7988], ["O", 0.3405, 0.9259, 0.3148], ["Al", 0.132, 0.5876, 0.4151], ["O", 0.2258, 0.7503, 0.4462], ["O", 0.0297, 0.2156, 0.4481], ["Ti", 0.3218, 0.0332, 0.2693], ["Al", 0.5925, 0.4538, 0.5065], ["O", 0.3964, 0.9208, 0.2217], ["O", 0.3222, 0.4621, 0.5537], ["O", 0.174, 0.2223, 0.6239], ["Al", 0.9403, 0.5985, 0.5314], ["O", 0.4963, 0.9919, 0.5297], ["O", 0.14, 0.4567, 0.6375], ["Ti", 0.1482, 0.3498, 0.59], ["O", 0.0212, 0.7781, 0.5066], ["O", 0.5494, 0.7076, 0.5864], ["Al", 0.6347, 0.2235, 0.814], ["O", 0.7602, 0.3651, 0.2831], ["Al", 0.4745, 0.2546, 0.4241], ["O", 0.4354, 0.1211, 0.8324], ["Al", 0.4395, 0.7617, 0.369], ["O", 0.067, 0.1842, 0.359], ["Al", 0.5865, 0.5853, 0.4096], ["O", 0.7102, 0.872, 0.6664], ["Al", 0.0342, 0.9616, 0.2816], ["O", 0.7186, 0.956, 0.5624], ["O", 0.9424, 0.8428, 0.6971], ["O", 0.7034, 0.0792, 0.7111], ["O", 0.0442, 0.4078, 0.2399], ["O", 0.5605, 0.4884, 0.2903], ["O", 0.6765, 0.6064, 0.7482], ["O", 0.4788, 0.2727, 0.4948], ["O", 0.0063, 0.3792, 0.3288], ["O", 0.9885, 0.6021, 0.8134], ["O", 0.1321, 0.9108, 0.238], ["O", 0.1869, 0.6046, 0.7401], ["O", 0.4901, 0.9169, 0.6203], ["O", 0.2989, 0.3171, 0.8356], ["O", 0.6268, 0.6687, 0.8635], ["Al", 0.1028, 0.4432, 0.7042], ["O", 0.1695, 0.6778, 0.2712], ["Al", 0.7172, 0.5142, 0.6237], ["O", 0.7445, 0.1171, 0.4714], ["Al", 0.1388, 0.7146, 0.781], ["O", 0.7716, 0.1038, 0.3718], ["Al", 0.5257, 0.8523, 0.5597], ["Al", 0.3624, 0.7049, 0.7631], ["Al", 0.3358, 0.1119, 0.5193], ["O", 0.1693, 0.8639, 0.7509], ["O", 0.9738, 0.4072, 0.4245], ["O", 0.3776, 0.6465, 0.2716], ["Al", 0.6538, 0.9673, 0.766], ["O", 0.2176, 0.4999, 0.4587], ["Al", 0.52, 0.0788, 0.5906], ["Al", 0.4203, 0.269, 0.8205], ["Al", 0.18, 0.5252, 0.2942], ["Al", 0.59, 0.93, 0.6735], ["O", 0.4925, 0.6271, 0.3669], ["O", 0.416, 0.4448, 0.6556], ["Al", 0.9413, 0.7743, 0.6314], ["Al", 0.6134, 0.4152, 0.744], ["O", 0.2476, 0.1128, 0.6852], ["O", 0.0195, 0.5021, 0.5208], ["O", 0.251, 0.6306, 0.3609], ["Al", 0.045, 0.3805, 0.4846], ["Al", 0.9988, 0.9181, 0.5276], ["O", 0.2095, 0.0948, 0.3076], ["Al", 0.165, 0.2267, 0.3016], ["O", 0.5004, 0.887, 0.4215], ["O", 0.6029, 0.3823, 0.8148], ["O", 0.2917, 0.98, 0.4736], ["O", 0.52, 0.557, 0.475], ["Al", 0.1305, 0.9349, 0.7015], ["O", 0.4122, 0.7421, 0.5109], ["O", 0.5528, 0.1634, 0.405], ["Al", 0.9105, 0.8332, 0.3681], ["H", 0.8745, 0.6689, 0.2004], ["H", 0.9488, 0.1207, 0.2515], ["H", 0.0579, 0.4276, 0.2036], ["H", 0.4793, 0.9713, 0.201], ["H", 0.9211, 0.6261, 0.8259], ["H", 0.7077, 0.722, 0.8846], ["H", 0.8606, 0.3867, 0.8408], ["H", 0.3668, 0.8143, 0.9124]]}, "definitions": "The barrier for holes is the channel's valence edge less the insulator's, and that for electrons is the insulator's conduction edge less the channel's. By our own rule, the glass's valence edge passes over one filled level for every 20 anions, which in oxides usually puts it 0.2 to 0.7 eV under the highest, and with nitrogen can put it further. Its conduction edge passes over up to as many empty levels that are spread over fewer than ten atoms.", "run_times": ["r²SCAN and HSE06 on the channel in our DFT code, 2 runs (3 to 12 atoms): 22 to 28 s each on 16 vCPUs (AMD EPYC, Intel Xeon).", "melt, quench and vibrations of the glass with PET-MAD, 6 runs (125 atoms): 1,057 to 2,979 s each on 4 vCPUs (AMD EPYC, Intel Xeon).", "r²SCAN relaxation of the glass in our DFT code, 6 runs (125 atoms): 115 to 722 s each on 16 vCPUs (AMD EPYC, Intel Xeon).", "levels of the glass in our DFT code, once with HSE06 and twice with dielectric-dependent PBE0, 6 runs (125 atoms): 191 to 329 s each on 16 vCPUs (AMD EPYC).", "melt and quench of the film with PET-MAD, 16 runs (142 atoms): 2,288 to 2,883 s each on 4 vCPUs (AMD EPYC).", "relaxation of the sheet on the film with PET-MAD and D3, 16 runs (178 atoms): 428 to 734 s each on 4 vCPUs (AMD EPYC).", "r²SCAN+rVV10 relaxation of the stack in our DFT code, 16 runs (178 atoms): 55 to 167 s each on 16 vCPUs (AMD EPYC, Intel Xeon)."]}